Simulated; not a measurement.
{"formula": "Rb3KAg2P2", "space_group": "Pm", "property": "effective masses", "method": {"name": "r²SCAN+rVV10 without spin–orbit coupling or phonons, as the bare bands' conductivity masses, averaged over each edge's carriers at 300 K", "program": "The DFT code and BoltzTraP2 26.3.1", "known_error": "We have no test on bands as narrow as its holes', whose masses depend strongly on the functional, and whose real carriers often hop as small polarons, while in our tests the electrons' masses of 12 semiconductors were 8% off HSE06's."}, "notes": ["A carrier's mass is the harmonic mean over directions.", "The distance to the next band is the least at one k-point, among the states within 0.1 eV of the edge.", "The remaining notes are on the crystal's structure and ground state.", "The gap in r²SCAN+rVV10 is typically 20 to 30% too narrow, by our tests."], "structure": {"cell": {"a": 6.329, "b": 5.991, "c": 6.472, "beta": 104.67}, "sites": [["Rb", "1a", 0, 0, 0], ["Rb", "1a", 0.3449, 0, 0.6625], ["Rb", "1b", 0.0735, 0.5, 0.3765], ["K", "1b", 0.7289, 0.5, 0.7102], ["Ag", "2c", 0.5381, 0.25, 0.1908], ["P", "1a", 0.7809, 0, 0.4412], ["P", "1b", 0.3002, 0.5, 0.9363]], "relaxed_in": "r²SCAN+rVV10", "starting_structure": "a calculated one from the Open Quantum Materials Database"}, "values": {"electron_mass_mₑ": 0.41, "electron_masses_by_direction_mₑ": {"along b": 0.22, "at 7° from [10−1]": 0.63, "at 6° from [101]": 0.86}, "electron_density_of_states_mass_mₑ": 0.48, "effective_density_of_conduction_states_at_300_K_per_cm3": 8.5e+18, "conduction_bottom_at": "Γ", "distance_to_the_next_conduction_band_eV": 0.34, "hole_mass_mₑ": 3.9, "hole_masses_by_direction_mₑ": {"at 8° from [101]": 2.4, "along b": 4.7, "at 7° from [10−1]": 7.1}, "hole_density_of_states_mass_mₑ": 4.3, "effective_density_of_valence_states_at_300_K_per_cm3": 2.3e+20, "valence_top_at": "Γ", "distance_to_the_next_valence_band_eV": 0.23}, "ground_state": {"method": "r²SCAN+rVV10", "program": "dft", "energy_above_hull_meV_per_atom": 4, "magnetic_order": "none"}, "run_times": {"this_property": ["r²SCAN+rVV10 single point with band energies, 5 runs (8 atoms, 36 k-points): from 9 s (bands at 75 k-points) to 48 s (bands at 320 k-points) on 16 vCPUs, summing to 90 s.", "r²SCAN+rVV10 single point with band energies (8 atoms, 36 k-points, bands at 21 k-points): 20 s on 4 vCPUs (Intel Xeon).", "BoltzTraP2, band interpolation and Boltzmann transport (8 atoms, 6 bands, 611 irreducible k-points): 26 s on 4 vCPUs (AMD EPYC).", "Together these used 27 vCPU-minutes."]}}